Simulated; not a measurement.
{"formula": "CsYCdSe3", "space_group": "Cmcm", "property": "relaxed structure and ground state", "method": {"name": "r²SCAN", "program": "VASP 6.6.1", "in_general": "The crystal is relaxed with density functional theory in VASP, a plane-wave PAW code, using r²SCAN, a meta-GGA functional, with spin. DFT starts from a learned potential's guess (PET-MAD or PET-OMat) where that lies near the starting structure, and from the starting structure too where the guess goes far. A few collinear magnetic orders are tried wherever a moment survives, and the relaxation keeps the starting symmetry unless such an order lowers it. All this is at 0 K, for perfectly ordered crystals, without zero-point energy, spin–orbit coupling, a Hubbard U or long-range dispersion forces. VASP gives the energies, forces and stresses, and our own optimiser moves the atoms and the cell, with the stress corrected for the finite cutoff."}, "structure": {"cell": {"a": 4.277, "b": 16.117, "c": 11.168}, "sites": [["Cs", "4c", 0, 0.2571, 0.25], ["Y", "4a", 0, 0, 0], ["Cd", "4c", 0, 0.5414, 0.25], ["Se", "4c", 0, 0.9414, 0.25], ["Se", "8f", 0, 0.3818, 0.5456]], "relaxed_in": "r²SCAN", "starting_structure": "a measured one from the Crystallography Open Database", "before_relaxation": {"space_group": "Cmcm", "cell": {"a": 4.239, "b": 15.819, "c": 11.064}, "sites": [["Cs", "4c", 0, 0.2576, 0.25], ["Y", "4a", 0, 0, 0], ["Cd", "4c", 0, 0.5423, 0.25], ["Se", "4c", 0, 0.9408, 0.25], ["Se", "8f", 0, 0.3796, 0.5451]]}}, "values": {"volume_Å3_per_atom": 32.08, "density_g_per_cm3": 4.93, "formation_energy_eV_per_atom": -1.614, "cohesive_energy_eV_per_atom": 3.86, "band_gap_eV": 2.69, "least_direct_gap_eV": 2.69, "magnetic_order": "none"}, "measured": ["Measured at 153 K: a = 4.239 Å, b = 15.819 Å and c = 11.064 Å (Mitchell et al., Inorganic Chemistry, 2003; COD 4313788). The relaxed volume is 3.8% larger. In the measured cell, the relaxed fractional coordinates put every atom within 0.04 Å of its measured place."], "notes_on_the_results": {"notes": ["Relaxed CsYCdSe₃: space group Cmcm, 12 atoms in the primitive cell, 32.08 Å³ per atom, 4.93 g/cm³", "Neighbours: Cs has 8 Se (2 at 3.66, 4 at 3.85 and 2 at 3.86 Å). Y has 6 Se (4 at 2.91 and 2 at 2.95 Å) [YSe₆ octahedron, angles 85 to 95°]. Cd has 4 Se (2 at 2.60 and 2 at 2.68 Å) [CdSe₄ tetrahedron, angles 106 to 123°]. Se1 has 2 Cd at 2.68 Å (106° apart), 2 Y at 2.95 Å and 2 Cs at 3.66 Å. Se2 has 1 Cd at 2.60 Å, 2 Y at 2.91 Å and 3 Cs (2 at 3.85 and 1 at 3.86 Å). The shortest Y–Cd distance is 3.58 Å.", "Formation energy: −1.614 eV per atom, from bcc Cs (space group Im-3m), hcp Y (space group P6_3/mmc, ferromagnetic in r²SCAN, unlike the real metal; the moments lower it by about 40 meV per atom), hcp Cd (space group P6_3/mmc) and trigonal Se (space group P3_121).", "Magnetism: no moments survive from a start with parallel spins.", "Band gap (r²SCAN): 2.69 eV, direct, at Γ."]}, "run_times": {"this_calculation": ["VASP, r²SCAN single point, 2 runs (12 atoms): 4.5 min (20 k-points, spin-polarised, light settings) and 5.8 min (81 k-points) on 4 vCPUs (Intel Xeon).", "The learned potential PET-OMat, finite-difference Hessian to precondition DFT's relaxation (12 atoms): 14 s on 4 vCPUs (Intel Xeon).", "VASP, r²SCAN relaxation (12 atoms, 20 k-points, 3 steps): 3.0 min on 16 vCPUs (Intel Xeon).", "VASP, r²SCAN single point with band energies (12 atoms, 24 k-points, bands at 53 k-points): 4.8 min on 16 vCPUs (AMD EPYC).", "Together these used 2.8 vCPU-hours."]}}